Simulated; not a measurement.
{"formula": "LuNbO4", "space_group": "P2/c", "property": "point defect", "of": {"defect": "Ti on Nb's site"}, "method": {"name": "r²SCAN supercell at one k-point, searched from several starting structures in PBEsol, relaxed in VASP, given its energies by single points in our DFT code, corrected for its size, and set against HSE06's band edges", "program": "VASP 6.6.1 for the supercells' structures, with our DFT code for their energies, our DFT code for the band edges and the permittivity, and pydefect 0.10.1 for the correction", "known_error": "Twenty-four acceptors' levels were 0.26 eV from measured ones on average, and mostly too deep, and localised holes were up to 0.8 eV too deep; formation energies were 0.5 eV off for Schottky and Frenkel pairs, nearly all in halides, and a like calculation of neutral oxygen vacancies was 0.8 eV off. All those tests but the oxygen vacancies' had VASP's energies for the supercells, and not our DFT code's. The cells weren't relaxed again in our DFT code, which would usually change the energies only slightly. A capture's relaxation and emission peak are more sensitive to that."}, "notes": ["Charges from +1 to −1 were calculated, in a supercell of 96 atoms whose images lie 10.7 Å apart. There, at one mean-value k-point, away from Γ, VASP relaxed eleven defect structures with PBEsol, and then, with r²SCAN, the best at each charge that the defect held. A relaxation stops, often at its first step in the second functional, once it is predicted to gain under 4 meV more in the first or 8 meV in the second, and that gain is counted. One that runs out of steps may have up to 50 meV left. The size correction (after Kumagai and Oba) uses a static permittivity of 15 to 23 by axis.", "Where Ti has a partly filled d or f shell, its levels are less sure, since r²SCAN misplaces such a shell.", "The remaining notes are on the crystal's structure and ground state.", "In a wide-gap oxide of Ti, V, Nb, Ta, Mo or W, the gap in r²SCAN is typically 0 to 15% below the measured edge of absorption, by our tests."], "caution": "Some of these results are doubtful; see the notes after them.", "values": {"host_band_gap_eV": 4.97, "stable_charges": [1, 0, -1], "transition_levels": [{"charges": "+1/0", "above_valence_band_eV": null, "below_conduction_band_eV": null}, {"charges": "0/-1", "above_valence_band_eV": 1.04, "below_conduction_band_eV": 3.93, "kind": "hole localised at the defect"}], "formation_energy_with_fermi_level_at_valence_band_top_eV": {"+1": null, "0": 1.56, "-1": 2.6}, "formation_energy_with_fermi_level_in_mid_gap_eV": 0.11, "growth_for_these_energies": {"favours_the_defect": "most", "chemical_potentials_from_elements_at_0_K_eV": {"Ti": -7.78, "Nb": -7.86}, "in_equilibrium_with": ["O₂ gas at 1000 K and 1 bar", "solid Lu₂Ti₂O₇ (structure by analogy)"]}, "unpaired_electrons": {"+1": null, "0": 1, "-1": 0}, "capture_of_a_carrier": {"charge_before": 0, "captures": "electron", "zero_phonon_line_eV": 3.93, "relaxation_energy_eV": 1.13, "mean_phonon_energy_meV": 54, "huang_rhys_factor": 21.1, "classical_barrier_to_nonradiative_capture_eV": 1.73, "emission_peak_if_radiative_eV": 2.8, "emission_width_at_300_K_eV": 0.66}}, "structure": {"cell": {"a": 5.051, "b": 5.358, "c": 5.246, "beta": 95.29}, "sites": [["Lu", "2e", 0, 0.2409, 0.25], ["Nb", "2f", 0.5, 0.7088, 0.25], ["O", "4g", 0.2503, 0.0744, 0.5891], ["O", "4g", 0.2605, 0.4403, 0.9799]], "relaxed_in": "r²SCAN", "starting_structure": "a calculated one from the Materials Project"}, "ground_state": {"method": "r²SCAN", "program": "our DFT code", "energy_above_hull_meV_per_atom": 0, "magnetic_order": "none"}, "notes_on_the_results": {"notes": ["Aligned by the mean electrostatic potential, HSE06's valence-band top lies 0.74 eV below r²SCAN's, and its conduction-band bottom 0.44 eV above r²SCAN's, whose gap is 3.80 eV with the supercell's settings. Unless it is said below, a deep level stays put while those edges move, so its depth changes by that edge's shift.", "The formation energies and levels are from single points in our DFT code with r²SCAN, at the same k-point, on the structures that VASP relaxed: the perfect cell's and the defect's at charges of +1, 0 and −1, and also as the trapped hole distorts it. The elements' energies are our DFT code's too, as the chemical potentials are. The structures, the spins, the orbitals that decide which states count and the relaxation that follows a capture are VASP's. So are r²SCAN's own gap and band edges above, and the energy by which the perfect crystal traps a carrier, which therefore compares only roughly with the energies here.", "The level (+1/0) isn't settled, since if the localised hole comes out too deep, it comes out too near the valence band. At the level (0/−1) the hole is localised on a single O (one with 2 Lu and 1 Ti neighbours). Its energy is taken from the orbital that it empties, in the distorted cell with that orbital filled, since r²SCAN would spread it out, and moves with the valence-band top from r²SCAN to HSE06.", "At a charge of −1, it has 4 O at 1.83 to 1.95 Å, where Nb had 4 O at 1.86 to 1.96 Å. At a charge of +1, it has 6 O at 1.88 to 2.00 Å, where Nb had 4 O at 1.86 to 1.96 Å, and lies 0.3 Å off the site, and 2 O atoms have moved 0.8 Å off their sites, and two O have formed a bond of 1.50 Å. At a charge of 0 the defect has the localised hole. 70% of its orbital is on one O. The O's bond to Ti, of 1.83 Å, lengthens by 0.19 Å, and its 2 bonds to Lu, of 2.24 to 2.29 Å, lengthen by 0.07 Å.", "At a charge of 0 the defect can capture an electron from the conduction-band bottom, which frees 3.93 eV. The atoms then move, by 2.8 amu^½ Å in mass-weighted distance, and give 1.13 eV to phonons, so the emission peaks at 2.80 eV. Of that relaxation, 0.29 eV is the correction for the cell's size, mostly for the ions' polarisation beyond it. The motion and its forces are only those within the cell. By the forces that set off that motion, the phonons' mean energy is 54 meV, and so the Huang–Rhys factor is 21. That makes the band 0.58 eV wide at half its height in the cold, and 0.66 eV at 300 K. The two states' parabolas cross 1.7 eV up, which is the classical barrier to capture without light. Any error in HSE06's gap passes into these energies. Stiff modes rule the phonons' mean energy, so the Huang–Rhys factor is a lower bound. This isn't the light of a transition within Ti's own d or f shells, which wasn't calculated. The electron is taken from its band's edge, though by this method it first traps itself in this crystal, by 0.54 eV, which would lower the zero-phonon line by as much. In our tests in GaN, this method's emission peaks were 0.15 to 0.9 eV too low.", "By this method a hole also traps itself in the perfect crystal, by 0.40 eV, so no more than the rest of its depth binds it to the defect.", "O₂ is taken as no richer than at 1000 K and 1 bar, and all else is at 0 K. With the Fermi level less than 2.38 eV below the conduction-band bottom its energy is below zero, so it would form until it had pushed the Fermi level back.", "The charge 0 is stable by only 0.11 eV, which is within this method's error, so it may not be stable at all. This Ti has no valence electron left to give once the defect's charge is −1, so at +1 the further holes are on the host's atoms. Only the nearest neighbours are listed, so longer bonds may be left out. In such a compound of Nb, HSE06's gap may be too wide as well as too narrow, and the levels' depths err with it. The edges' error also passes into the formation energies of charged states, and of those with a shallow or localised carrier.", "Another form of this crystal is 5 meV per atom lower, so this one may be unstable to a distortion that this supercell can't hold.", "With two or more holes, this defect may have a lower structure than the search found, since two O atoms can then bond, and not every pair was tried. So the values that this is likeliest to change aren't given, and the others are for the structures that were found."]}, "run_times": {"this_property": ["Our DFT code, r²SCAN single point (12 atoms, 72 k-points): 8 s on 4 vCPUs (Intel Xeon).", "Our DFT code, HSE06 single point with band energies (12 atoms, 40 k-points, bands at 3 k-points): 52 s on 16 vCPUs (AMD EPYC).", "Our DFT code, r²SCAN single point with band energies (12 atoms, 160 k-points, bands at 4 k-points): 13 s on 4 vCPUs (Intel Xeon).", "Our DFT code, r²SCAN DFPT Γ-point phonons, permittivity and Born charges with their ground state (12 atoms, 72 k-points, further k-points of its own for the field's response): 25 s on 16 vCPUs (AMD EPYC).", "pydefect, finite-size charge corrections, 19 runs: 2 to 5 s each on 4 vCPUs, summing to 52 s.", "Our DFT code, r²SCAN single point, 5 runs (96 atoms, 1 k-point): from 48 s (charged cell) to 4.2 min (spin-polarised) on 4 vCPUs (Intel Xeon), summing to 11 min.", "Our DFT code, r²SCAN single point with band energies (12 atoms, 160 k-points, bands at 18 k-points): 34 s on 4 vCPUs (Intel Xeon).", "Its runs, timed or not, include those on the perfect crystal, and any on an element, but not those behind its hull of competing phases."]}}